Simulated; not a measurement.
{"formula": "CoCr2GeO6", "space_group": "R3", "property": "Bader charges", "method": {"name": "r²SCAN+U (U = 2.3 eV on Co and 1 eV on Cr), with Bader's analysis of the density", "program": "our DFT code", "known_error": "In our tests on over 100 crystals, our DFT code's and VASP's mean charges of an element differed by 0.01 e in the median, and by about 0.3 e at most, in perchlorates, where our DFT code's match a calculation with all the electrons."}, "notes": ["A Bader charge is not an oxidation state: in a salt it's usually smaller, and in an alloy it also counts how the atoms share the space.", "Our own script averages the atoms' charges, and gives any maximum of the density on a bond between two like atoms of a non-metal or metalloid to those atoms.", "The remaining notes are on the crystal's structure and ground state.", "In our tests on oxides, the gap in r²SCAN with a U missed measured ones by 0.5 eV on average, and was about as often too wide as too narrow.", "r²SCAN+U can choose the wrong magnetic order, or give one to a crystal that really has none."], "values": {"mean_charges_e": {"Co": 1.41, "Cr": 1.88, "Ge": 2.49, "O": -1.28}, "mean_basin_volumes_Å3": {"Co": 9.1, "Cr": 7.7, "Ge": 6.3, "O": 11.2}}, "structure": {"cell": {"a": 5.001, "c": 13.558}, "sites": [["Co", "3a", 0, 0, 0], ["Cr", "3a", 0, 0, 0.2075], ["Cr", "3a", 0, 0, 0.7106], ["Ge", "3a", 0, 0, 0.5111], ["O", "9b", 0.0087, 0.354, 0.7823], ["O", "9b", 0.0503, 0.682, 0.2751]], "relaxed_in": "r²SCAN+U (U = 2.3 eV on Co and 1 eV on Cr)", "starting_structure": "a calculated one from the Alexandria database"}, "ground_state": {"method": "r²SCAN+U", "program": "our DFT code", "energy_above_hull_meV_per_atom": 51, "magnetic_order": "ferrimagnetic"}, "run_times": {"this_property": ["Our DFT code, r²SCAN+U single point with Bader charges (10 atoms, 432 k-points, spin-polarised): 82 s on 4 vCPUs (AMD EPYC)."]}}